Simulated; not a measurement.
{"formula": "Ti2CS", "space_group": "P6_3/mmc", "property": "sound speeds, the Debye temperature, and rough estimates of the thermal conductivity", "method": {"name": "Christoffel's equation for sound, starting from the crystal as relaxed in vdW-DF2", "program": "VASP 6.6.1", "run_in": "vdW-DF2", "by_quantity": ["Debye temperature, longitudinal speed of sound, transverse speed of sound: vdW-DF2, from the elastic constants"], "in_general": "The elastic constants, from strained cells in the ground state's own method, give the speeds and the Debye temperature. Cahill's model gives the conductivity of a glass, and Slack's formula a rough one for the crystal, with no scattering calculated and the anharmonicity guessed from Poisson's ratio. In our test on 51 measured crystals, with r²SCAN's elastic constants, Slack's was typically off by a factor of 2.6, either way. The ground state's own program gives the stresses. Our own scripts fit the elastic constants to them, and apply the published formulas."}, "structure": {"cell": {"a": 3.282, "c": 11.465}, "sites": [["Ti", "4f", "1/3", "2/3", 0.5976], ["C", "2a", 0, 0, 0], ["S", "2c", "1/3", "2/3", 0.25]], "relaxed_in": "vdW-DF2", "starting_structure": "a measured one from the Crystallography Open Database"}, "values": {"longitudinal_sound_speed_of_a_polycrystal_in_km/s": 8.35, "shear_sound_speed_of_a_polycrystal_in_km/s": 5.07, "Debye_mean_of_the_sound_speeds_in_km/s": 5.6, "highest_sound_speed_in_any_direction_in_km/s": 8.52, "lowest_sound_speed_in_any_direction_in_km/s": 4.85, "acoustic_impedance_of_a_polycrystal_in_MRayl": 36.2, "Debye_temperature_from_the_elastic_constants_in_K": 703, "least_lattice_thermal_conductivity_at_300_K_by_Cahill's_model_in_W/(m_K)": 1.37, "lattice_thermal_conductivity_at_300_K_by_Slack's_formula_in_W/(m_K)": null}, "notes_on_the_results": {"notes": ["Sound, from the elastic constants by VASP's vdW-DF2: in a polycrystal 8.35 km/s lengthwise and 5.07 in shear, from a bulk modulus of 154 GPa, a shear modulus of 112 GPa and a density of 4.34 g/cm³. Its acoustic impedance is 36.2 MRayl.", "The three waves' speeds in km/s are 8.16, 5.31 and 4.85 along a; 8.46, 5.31 and 5.31 along c. Over all directions they range from 4.85 to 8.52.", "Debye temperature: 703 K, from a mean speed of 5.60 km/s, which is over the single crystal's directions and weights the slowest waves most.", "Cahill's model gives 1.37 W/(m K) at 300 K for the conductivity that its lattice would have as a glass, which is roughly the least that it could have.", "In vdW-DF2 it is a metal, whose electrons carry and scatter heat, so Slack's estimate is left out."]}, "run_times": {"this_calculation": ["The learned potential PET-OMat, finite-difference Hessian to precondition DFT's relaxation, 4 runs (8 atoms): 8 to 9 s each on 4 vCPUs (AMD EPYC), summing to 33 s.", "VASP, vdW-DF2 relaxation in a fixed cell for the elastic constants, 4 runs (8 atoms, 2,646 k-points, 3 steps): 6.8 to 32 min each on 16 vCPUs, summing to 67 min.", "Together these used 18 vCPU-hours."]}}